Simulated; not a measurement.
{"formula": "Ba3CrO6", "space_group": "Cmc2_1", "property": "Seebeck coefficient against doping and temperature", "of": {"carriers": "holes"}, "method": {"name": "Boltzmann equation at a constant relaxation time, on HSE06's bands with spin–orbit coupling, as our own script fitted them to its levels and r²SCAN's", "program": "The DFT code and BoltzTraP2 26.3.1", "known_error": "In our tests on 16 doped crystals with gaps under 1 eV in r²SCAN, it missed 66 measured coefficients by 20 μV/K in the median, and nine in ten by under 70."}, "notes": ["BoltzTraP2 interpolated the bands from 57 k-points that symmetry leaves distinct, and misses further points near the edges by about 2 meV.", "Each mass is that of one parabolic band with as many holes and the same conductivity or Seebeck coefficient.", "While one sign of carrier conducts, the coefficient depends on how the relaxation time changes with energy, and not on its length. The second set of values has scattering in proportion to the density of states, which in doped crystals missed measurements by more, nearly always falling short, and sometimes had the wrong sign.", "The highest power factor is sought among the dopings of 10¹⁷ to 10²¹ per cm³ that give the coefficient the carriers' own sign, and leave the Fermi level within 0.5 eV of the gap.", "Doping only moves the Fermi level in the static crystal's bands, which is crude at 10²¹ per cm³. Phonon drag and polarons are left out, and whether the crystal can be so doped or so heated isn't calculated."], "caution": "Some of these results are doubtful; see the notes after them.", "values": {"net_doping_per_cm3": [1e+18, 1e+19, 1e+20, 1e+21], "seebeck_coefficient_microvolt_per_K": {"300 K": [695, 496, 296, 79], "600 K": [720, 521, 321, 108], "900 K": [740, 542, 342, 138]}, "seebeck_coefficient_with_scattering_by_density_of_states_microvolt_per_K": {"300 K": [734, 535, 334, 109], "600 K": [743, 544, 344, 120], "900 K": [747, 548, 348, 134]}, "seebeck_coefficient_by_axis_microvolt_per_K": {"a": {"300 K": [652, 454, 255, 64], "600 K": [846, 649, 457, 326], "900 K": [928, 740, 542, 340]}, "b": {"300 K": [643, 445, 245, 44], "600 K": [732, 534, 339, 190], "900 K": [812, 630, 435, 261]}, "c": {"300 K": [695, 496, 296, 79], "600 K": [720, 521, 321, 108], "900 K": [740, 541, 342, 137]}}, "conductivity_over_relaxation_time_1e18_per_ohm_m_s": {"300 K": [0.0091, 0.091, 0.91, 8.9], "600 K": [0.0085, 0.085, 0.85, 7.9], "900 K": [0.0072, 0.072, 0.72, 6.3]}, "conductivity_over_relaxation_time_by_axis_1e18_per_ohm_m_s": {"a": {"300 K": [2.4e-05, 0.00024, 0.0023, 0.015], "600 K": [2.6e-05, 0.00026, 0.0026, 0.032], "900 K": [5.1e-05, 0.00051, 0.0052, 0.069]}, "b": {"300 K": [3.2e-05, 0.00032, 0.003, 0.018], "600 K": [2.3e-05, 0.00023, 0.0023, 0.02], "900 K": [2.6e-05, 0.00026, 0.0026, 0.027]}, "c": {"300 K": [0.027, 0.27, 2.7, 27], "600 K": [0.025, 0.25, 2.5, 24], "900 K": [0.022, 0.22, 2.1, 19]}}, "undoped_seebeck_coefficient_microvolt_per_K": {"900 K": 912}, "undoped_seebeck_coefficient_with_scattering_by_density_of_states_microvolt_per_K": {"900 K": 1070}, "undoped_seebeck_coefficient_by_axis_microvolt_per_K": {"a": {"900 K": -1036}, "b": {"900 K": -1089}, "c": {"900 K": 1054}}, "undoped_conductivity_over_relaxation_time_1e18_per_ohm_m_s": {"900 K": 0.00014}, "undoped_conductivity_over_relaxation_time_by_axis_1e18_per_ohm_m_s": {"a": {"900 K": 1.5e-05}, "b": {"900 K": 1.2e-05}, "c": {"900 K": 0.00038}}, "undoped_carriers_of_each_sign_per_cm3": {"900 K": 1.7e+16}, "fermi_level_below_the_valence_band_top_eV": {"300 K": [-0.17, -0.11, -0.05, 0.05], "600 K": [-0.36, -0.24, -0.12, 0.04], "900 K": [-0.56, -0.38, -0.2, 0.01]}, "conductivity_mass_in_electron_masses": {"300 K": [3.1, 3.1, 3.1, 3.2], "600 K": [3.3, 3.3, 3.3, 3.6], "900 K": [3.9, 3.9, 3.9, 4.4]}, "seebeck_mass_in_electron_masses": {"300 K": [4.8, 4.7, 4.6, 2.8], "600 K": [2.9, 2.9, 2.8, 2.0], "900 K": [2.3, 2.3, 2.2, 1.8]}, "highest_power_factor_over_relaxation_time_1e10_W_per_m_K2_s": {"300 K": 11, "600 K": 13, "900 K": 14}, "doping_at_that_power_factor_per_cm3": {"300 K": 3e+20, "600 K": 4e+20, "900 K": 5e+20}, "seebeck_coefficient_at_that_power_factor_microvolt_per_K": {"300 K": 189, "600 K": 194, "900 K": 193}, "gap_of_these_bands_eV": 1.86}, "structure": {"cell": {"a": 10.083, "b": 12.743, "c": 6.285}, "sites": [["Ba", "4a", 0, 0.0964, 0], ["Ba", "8b", 0.206, 0.4017, 0.0157], ["Cr", "4a", 0, 0.3142, 0.5646], ["O", "4a", 0, 0.3038, 0.3037], ["O", "4a", 0, 0.4385, 0.6426], ["O", "8b", 0.1315, 0.2579, 0.6694], ["O", "8b", 0.1624, 0.0046, 0.2599]], "relaxed_in": "r²SCAN", "starting_structure": "a calculated one from the Alexandria database"}, "ground_state": {"method": "r²SCAN", "program": "dft", "energy_above_hull_meV_per_atom": 18, "magnetic_order": "none"}, "notes_on_the_results": {"notes": ["The bands are r²SCAN's, corrected by a fit to HSE06's own levels at 35 k-points. Near the edges the fit misses a point that is left out of it by about 2 meV, on average.", "The bands have a gap of 1.86 eV, against a gap of 0.95 eV in r²SCAN with spin–orbit coupling.", "Within 0.3 eV of their top, the valence bands have maxima at the zone-boundary point k = (0, 1, 0) (one valley) and at the zone-boundary point k = (0, 0, 0.5) (one valley, shared by 3 bands of one spin, 0.26 eV lower). Here k is in the reciprocal axes of the conventional cell. Valleys with a barrier of under 15 meV between them count as one. Where the coupling parts the spins, a valley that is named for a point may lie beside it.", "The undoped values hang on the gap, and the coefficient above all on the assumption that electrons and holes have the same relaxation time. At 900 K they hold only for a perfect crystal, since a real one's defects can outnumber so few carriers. At 900 K the coefficient can be tens of μV/K off, since the sums count no state over 18 kT from the Fermi level. At 300 and 600 K the gap is too wide for the sums to give them.", "The values without an axis are for grains of all orientations side by side. It can conduct under 5% as well along a and along b as it does at best, so the coefficient there is of little use.", "The remaining notes are on the crystal's structure and ground state.", "At its size, the gap in r²SCAN is typically 20 to 40% too narrow, by our tests, and can be under half the real one."]}, "run_times": {"this_property": ["r²SCAN+SOC single point with band energies, 4 runs (20 atoms, 54 k-points): from 29 s (bands at 4 k-points) to 93 s (bands at 73 k-points) on 16 vCPUs, summing to 4.1 min.", "Gaussian-process model of a hybrid's correction to the bands, 3 runs: 1 to 2 s each on 4 vCPUs (Intel Xeon), summing to 4 s.", "HSE06+SOC single point with band energies, 2 runs (20 atoms, 8 k-points, light settings): 2.1 min (bands at 12 k-points) and 3.0 min (bands at 18 k-points) on 32 vCPUs (AMD EPYC).", "BoltzTraP2, band interpolation and Boltzmann transport (20 atoms, 32 bands, 57 irreducible k-points): 5 s on 4 vCPUs (Intel Xeon).", "BoltzTraP2, band interpolation and search for valleys (20 atoms, 32 bands, 57 irreducible k-points): 3 s on 4 vCPUs (Intel Xeon).", "Together these used 3.9 vCPU-hours."]}}